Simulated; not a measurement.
{"formula": "BaAg8Te6", "space_group": "R-3", "property": "band gap", "method": {"name": "HSE06, without phonons or spin–orbit coupling", "program": "dft", "known_error": "In our tests HSE06 closed several narrow gaps, of up to 0.3 eV, and an optical one of 0.75 eV. A zero can also be false where the real crystal has a lower symmetry."}, "notes": ["The calculation keeps the crystal's symmetry, so it could miss a gap that needs orbitals or charges to order, or atoms to pair."], "values": {"band_gap_eV": 0.0, "band_gap_with_spin_orbit_eV": null}, "structure": {"cell": {"a": 7.659, "c": 24.923}, "sites": [["Ag", "6c", 0, 0, 0.4391], ["Ag", "18f", 0.0285, 0.258, 0.1394], ["Ba", "3a", 0, 0, 0], ["Te", "18f", 0.0076, 0.2954, 0.252]], "relaxed_in": "r²SCAN+rVV10", "starting_structure": "a calculated one from the Alexandria database"}, "ground_state": {"method": "r²SCAN+rVV10", "program": "dft", "energy_above_hull_meV_per_atom": 84, "band_gap_eV": 0.0, "band_gap_with_spin_orbit_eV": 0.0, "magnetic_order": "none"}, "notes_on_the_results": {"notes": ["HSE06 with spin–orbit coupling wasn't run, since so plain a metal would have no gap with it either.", "The remaining notes are on the crystal's structure and ground state.", "The ground state's Fermi level lies about 0.6 eV below a gap of about 1.0 eV, with 2 holes between them for every 15 atoms."]}, "run_times": {"this_property": ["HSE06 single point with band energies (15 atoms, 50 k-points, bands at 3 k-points): 60 s on 16 vCPUs (Intel Xeon).", "HSE06 single point (15 atoms, 50 k-points): 32 s on 16 vCPUs (AMD EPYC).", "Together these used 25 vCPU-minutes."]}}